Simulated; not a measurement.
{"formula": "SnGeSe4", "space_group": "P-42c", "property": "orbital make-up of the electronic states", "method": {"name": "r²SCAN+rVV10, with Löwdin's projections of the states", "program": "our DFT code", "known_error": "In our tests on 61 crystals, our DFT code and VASP agreed within 0.05 eV on a centre and 1 point on a share nine times in ten, but another choice of orbitals often changes a share by 10 to 60% of itself, and typically moves a centre by 0.1 eV, or by 0.3 for an early metal's d and 0.7 for a metal's p."}, "notes": ["Our DFT code projects the states on free atoms' orbitals, made orthogonal by Löwdin's method, and our own script averages over energy, so counts and shares are approximate.", "A shell's centre is the mean energy of the middle 80% of its filled states, over all its element's atoms, and its marks are the means around their 10% and 90% points. Its count includes its share of the bonds, so a formally empty shell has one too.", "Energies are from the valence-band top, and states are counted down to −17 eV. A shell may have gaps between its marks, so its centre is a mean and needn't be a level. Weight in a distant band can pull a mark far out, and the centre too.", "The shares of the highest filled and the lowest empty state are means over any states that are degenerate with them. Those within 0.3 eV can differ, since a flatter band nearby can outweigh that state.", "The rest of the states lies in shells that aren't named, such as most elements' outer s, or in no orbital, as between the atoms.", "These states are calculated without spin–orbit coupling, which would split Se 4p and Sn 5p."], "caution": "The crystal's structure or ground state is in some doubt; see the notes after the results.", "structure": {"cell": {"a": 5.866, "c": 9.937}, "sites": [["Sn", "2e", 0, 0, 0], ["Ge", "2b", 0.5, 0, 0.25], ["Se", "8n", 0.2611, 0.2757, 0.6258]], "relaxed_in": "r²SCAN+rVV10", "starting_structure": "a calculated one from the Alexandria database"}, "values": {"filled_shells": {"Sn 5s": {"electrons_per_atom": 1.3, "centre_eV": -7.94, "lower_mark_eV": -13.5, "upper_mark_eV": -5.5}, "Sn 5p": {"electrons_per_atom": 2.0, "centre_eV": null, "lower_mark_eV": null, "upper_mark_eV": -2.0}, "Ge 4s": {"electrons_per_atom": 1.3, "centre_eV": -9.57, "lower_mark_eV": -14.1, "upper_mark_eV": -6.5}, "Ge 4p": {"electrons_per_atom": 2.3, "centre_eV": null, "lower_mark_eV": null, "upper_mark_eV": -2.2}, "Se 4p": {"electrons_per_atom": 4.4, "centre_eV": -2.23, "lower_mark_eV": -5.5, "upper_mark_eV": -0.4}}, "shares_within_0.3_eV_of_the_valence_band_top_percent": {"Se 4p": 97, "Ge 4p": 1, "the rest": 2}, "shares_within_0.3_eV_of_the_conduction_band_bottom_percent": {"Se 4p": 54, "Sn 5s": 35, "Sn 5p": 1, "Ge 4p": 1, "the rest": 9}, "shares_of_the_highest_filled_state_percent": {"Se 4p": 98, "Sn 5p": 1, "the rest": 2}, "shares_of_the_lowest_empty_state_percent": {"Se 4p": 51, "Sn 5s": 39, "the rest": 10}}, "ground_state": {"method": "r²SCAN+rVV10", "program": "our DFT code", "energy_above_hull_meV_per_atom": 39, "magnetic_order": "none"}, "notes_on_the_results": {"notes": ["Part of Sn 5p lies far down, among the s bands, which pull its lower mark down to −13.0 eV, and can pull its centre too, which comes out at −4.92 eV, so neither is given as a value.", "Part of Ge 4p lies far down, among the s bands, which pull its lower mark down to −12.9 eV, and can pull its centre too, which comes out at −5.47 eV, so neither is given as a value.", "The remaining notes are on the crystal's structure and ground state.", "At its size, the gap in r²SCAN+rVV10 is typically 20 to 40% too narrow, by our tests, and can be under half the real one."]}, "run_times": {"this_property": ["Our DFT code, r²SCAN+rVV10 single point with density of states (12 atoms, 75 k-points, 600-point k-mesh for the density of states): 37 s on 16 vCPUs (AMD EPYC)."]}}